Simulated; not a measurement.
{"material": "amorphous SiO₂/largely crystalline HfO₂ with an oxide layer of 75% Ti and 25% Sr", "family": "dipole layers between amorphous silica and largely crystalline hafnia", "design": {"dopant": "Ti", "codopant": "Sr", "share": 25}, "added_cations_1e14_per_cm2": {"Sr": 1.81, "Ti": 5.44}, "method": "Learned potentials made this structure. NEP89 quenched the two films, and PET-MAD relaxed them, and then, with every mass set to 25 u, melted the middle of the stack at 5000 K, held it at 3200 K for 4.5 ps, cooled it to 1400 K in 9 ps and then to 100 K, and relaxed it. r²SCAN at 500 eV (PAW, Γ point, dipole correction) then relaxed it for up to 12 steps, towards 0.12 eV/Å. Atoms tagged 0 stayed where the potentials put them, and those tagged 2 moved as one body. The undoped stacks' and crystalline oxides' values were calculated beforehand in the DFT code, with the same PAW files. A threshold shift is the vacuum step of a blank, which is the same stack with a layer of HfO₂, less this stack's.", "check_against_measurements": "This method missed its check: for six elements, differences between mean shifts were 0.32 V off, where 0.25 was allowed and predicting no change gives 0.44. That supports a large change's direction, and not its size. The other quantities are unchecked. Measured with Sr alone, in other stacks: the most negative of five caps of unknown dose (Kirsch et al., Applied Physics Letters, 2008), whose shifts were 0.25 to 0.6 V in size (Sivasubramani et al., VLSI Symposium 2007). Measured with Ti alone, in other stacks: about +0.25 V for 1 nm of its oxide (Maeng et al., Applied Physics Letters 96, 082905, 2010).", "limits": "There is no silicon channel, gate metal or fixed charge, and the layer was put at the interface by hand. The potentials have no explicit long-range electrostatics. PET-MAD's energies favour large dipoles more than r²SCAN's do, so it probably exaggerates differences between layers. The slab's free faces can set its gap. The melt's height is fixed by an assumed volume for each oxide, which the added thickness mostly repeats.", "note": "This is one small glass. Its step scatters from glass to glass by 0.6 to 1.2 V, depending on the layer, so only the mean of many is a prediction. A state's shares are as the DFT code divides it among the atoms, and another division would give other shares.", "zero_of_the_shifts": "The blank only adds HfO₂ to HfO₂, which should shift nothing, yet its vacuum step lies 0.26 ± 0.05 V from that of the stack with no layer, for an unknown cause. So the zero of these shifts is unsure by about that much, and those from the blank were mostly more negative than the measured ones.", "threshold_shift_of_all_cells_V": {"mean": -0.443, "standard_error": 0.079, "cells": 128, "mean_from_the_stack_with_no_layer": -0.178}, "r2SCAN": {"vacuum_step_hafnia_less_silica_eV": -0.875, "slab_gap_eV": 3.308, "highest_filled_state_shares": {"Si": 0.0, "O": 0.95, "Hf": 0.05, "Ti": 0.0, "Sr": 0.0}, "lowest_empty_state_shares": {"Si": 0.01, "O": 0.21, "Hf": 0.0, "Ti": 0.77, "Sr": 0.0}, "threshold_shift_V": -1.1, "largest_force_left_eV_per_angstrom": 0.395, "dopants": {"Sr": {"effective_coordination_number": 5.82, "oxygen_bond_angstrom": 2.578, "share_of_its_oxygens_on_Si": 0.36, "share_of_its_oxygens_on_Hf": 0.55}, "Ti": {"effective_coordination_number": 3.93, "oxygen_bond_angstrom": 1.843, "share_of_its_oxygens_on_Si": 0.55, "share_of_its_oxygens_on_Hf": 0.2}}, "Si_O_Si_bridges": 40, "oxygens_on_one_Si": 16, "O_O_bonds": 0}, "structure_from_the_learned_potentials": {"cell_angstrom": [10.5, 10.5, 29.0], "elements": "Si Si O O O Si O Si Si O O Si O O Si O O O O O O Si O O Si Si Si Si O O O Si O O O O Si O Si O O O O O Si O O O Si O O Si O Si O O Si O O O Si O Si O O O O O Si O Si O O O O Hf O Hf O Hf O O Hf O Hf Hf O O Hf O O O Hf O Hf O Hf O O O Hf O Hf O Hf Hf O Hf O O O O O O O O O O O O Hf O O O O Hf Hf O O Hf O O O Hf Hf Hf O Hf O O Hf O O O O O Ti O Ti O O O O O O O O Ti Sr Ti Sr O O O Ti Ti", "tags": "0110110001000111101101101011110110011101111111001001001110100000110001002121111122221222211212122111112211122121112121212212121212222122211122111111111111111111111111", "positions_angstrom": [[5.265, 9.789, 6.199], [7.429, 5.847, 9.174], [0.81, 6.404, 15.744], [4.364, 3.748, 6.604], [8.382, 5.308, 10.37], [2.177, 7.716, 12.663], [2.082, 4.79, 7.254], [4.171, 7.804, 8.212], [0.012, 1.104, 6.926], [3.521, 10.313, 12.201], [4.382, 6.175, 7.931], [0.307, 8.926, 5.934], [2.952, 1.602, 7.409], [1.906, 0.638, 18.222], [10.472, 7.717, 10.933], [6.579, 1.538, 14.575], [0.74, 5.854, 18.493], [5.263, 8.869, 7.576], [10.175, 3.551, 11.227], [0.741, 0.13, 12.003], [6.665, 4.502, 8.724], [5.432, 7.611, 10.715], [1.796, 2.932, 9.136], [0.81, 10.486, 6.037], [0.052, 9.512, 13.119], [8.231, 9.89, 6.171], [2.924, 5.501, 14.043], [5.147, 10.125, 12.349], [5.358, 6.37, 11.739], [3.928, 1.906, 14.001], [0.596, 0.721, 8.424], [7.433, 5.436, 16.788], [1.355, 8.69, 13.708], [3.448, 6.298, 5.563], [4.139, 8.991, 5.273], [5.816, 8.994, 11.412], [2.311, 0.637, 11.594], [7.117, 2.708, 10.632], [2.056, 1.378, 8.742], [3.728, 7.89, 12.983], [9.572, 8.235, 9.7], [9.962, 10.239, 14.376], [6.557, 7.114, 9.67], [6.627, 5.224, 15.416], [9.925, 4.814, 10.264], [4.832, 4.008, 10.597], [1.498, 8.148, 5.143], [10.365, 4.466, 8.73], [9.728, 6.46, 15.518], [6.758, 9.815, 5.512], [2.825, 8.132, 7.354], [6.008, 3.331, 9.652], [8.307, 6.558, 8.023], [2.994, 7.885, 5.746], [4.108, 7.918, 9.814], [2.628, 0.593, 10.009], [5.079, 4.808, 11.973], [8.932, 0.849, 6.562], [0.181, 6.123, 10.818], [9.318, 9.075, 5.245], [3.603, 5.219, 6.824], [0.397, 2.699, 6.815], [4.455, 2.186, 7.21], [5.073, 0.924, 6.373], [3.92, 4.675, 13.069], [1.561, 8.12, 11.198], [5.297, 2.321, 8.609], [10.45, 8.149, 7.352], [1.056, 3.74, 7.924], [1.828, 6.164, 13.044], [9.045, 8.014, 8.182], [8.076, 9.159, 7.604], [2.008, 5.638, 23.797], [9.486, 10.437, 17.621], [9.003, 5.638, 23.794], [8.827, 8.477, 17.954], [4.07, 9.476, 18.107], [3.719, 5.671, 19.7], [3.721, 4.23, 17.915], [7.188, 0.129, 19.707], [8.997, 2.828, 23.853], [2.002, 0.387, 23.803], [0.254, 1.679, 23.431], [0.258, 0.426, 21.848], [2.713, 2.27, 17.438], [9.01, 9.517, 22.334], [9.008, 0.389, 23.805], [0.254, 3.152, 22.045], [3.756, 6.928, 23.43], [2.375, 4.262, 15.011], [7.268, 6.798, 17.669], [5.505, 8.078, 23.857], [7.353, 5.761, 19.702], [5.501, 0.387, 23.79], [2.181, 5.519, 16.914], [7.263, 0.42, 21.847], [2.006, 4.265, 22.326], [9.02, 5.265, 16.455], [1.844, 9.731, 20.302], [8.984, 9.789, 20.181], [5.465, 3.055, 18.455], [5.445, 9.876, 20.278], [9.001, 4.263, 22.328], [7.241, 5.674, 21.847], [0.316, 3.948, 19.34], [3.558, 0.025, 19.647], [8.336, 3.342, 13.991], [5.498, 4.267, 22.33], [2.008, 2.83, 23.854], [6.972, 9.284, 18.221], [2.006, 8.08, 23.855], [5.569, 7.911, 15.97], [2.393, 7.044, 20.276], [1.936, 1.565, 15.679], [7.26, 8.398, 22.045], [9.071, 6.16, 14.054], [5.501, 5.636, 23.808], [0.343, 8.569, 18.533], [3.743, 0.418, 21.842], [8.846, 7.143, 19.634], [5.506, 9.509, 22.326], [5.498, 2.828, 23.854], [2.079, 4.245, 20.228], [3.756, 8.394, 22.037], [3.93, 1.929, 19.211], [3.75, 1.678, 23.423], [0.197, 0.181, 19.351], [3.752, 3.142, 22.029], [7.003, 4.409, 17.968], [7.255, 6.927, 23.431], [0.258, 8.398, 22.035], [0.26, 5.675, 21.842], [7.248, 3.148, 22.035], [0.529, 7.213, 19.962], [0.258, 6.931, 23.425], [2.007, 9.516, 22.328], [3.76, 5.671, 21.846], [5.276, 7.988, 17.914], [5.488, 4.303, 20.132], [3.405, 6.506, 15.213], [7.251, 1.681, 23.426], [9.01, 8.078, 23.857], [10.295, 2.074, 19.365], [6.91, 1.77, 18.767], [6.435, 4.214, 12.657], [3.563, 9.787, 15.487], [7.149, 2.206, 12.455], [8.746, 1.359, 12.347], [4.977, 0.978, 15.08], [8.976, 4.497, 20.147], [5.458, 9.763, 13.9], [5.839, 1.029, 12.015], [2.027, 2.122, 12.202], [4.684, 1.998, 16.7], [9.292, 7.907, 16.112], [3.488, 6.737, 17.893], [1.228, 3.641, 17.483], [10.426, 2.129, 12.302], [1.202, 9.495, 16.2], [2.199, 2.538, 14.219], [8.867, 1.451, 15.56], [0.287, 2.596, 13.951], [5.512, 6.803, 19.623], [9.731, 8.436, 12.213], [7.691, 4.903, 13.928], [4.347, 8.397, 14.771]]}, "structure_after_r2SCAN": {"cell_angstrom": [10.5, 10.5, 29.0], "elements": "Si Si O O O Si O Si Si O O Si O O Si O O O O O O Si O O Si Si Si Si O O O Si O O O O Si O Si O O O O O Si O O O Si O O Si O Si O O Si O O O Si O Si O O O O O Si O Si O O O O Hf O Hf O Hf O O Hf O Hf Hf O O Hf O O O Hf O Hf O Hf O O O Hf O Hf O Hf Hf O Hf O O O O O O O O O O O O Hf O O O O Hf Hf O O Hf O O O Hf Hf Hf O Hf O O Hf O O O O O Ti O Ti O O O O O O O O Ti Sr Ti Sr O O O Ti Ti", "tags": "0110110001000111101101101011110110011101111111001001001110100000110001002121111122221222211212122111112211122121112121212212121212222122211122111111111111111111111111", "positions_angstrom": [[5.265, 9.789, 6.199], [7.462, 5.828, 9.187], [0.688, 5.989, 15.886], [4.364, 3.748, 6.604], [8.404, 5.237, 10.356], [2.203, 7.53, 12.715], [2.082, 4.79, 7.254], [4.171, 7.804, 8.212], [0.012, 1.104, 6.926], [3.8, 10.37, 12.152], [4.382, 6.175, 7.931], [0.307, 8.926, 5.934], [2.952, 1.602, 7.409], [1.749, 0.109, 18.357], [10.509, 7.72, 10.937], [6.585, 0.965, 15.697], [0.617, 5.486, 18.69], [5.263, 8.869, 7.576], [10.258, 3.582, 11.297], [1.002, 0.028, 12.185], [6.665, 4.502, 8.724], [5.451, 7.576, 10.746], [1.802, 2.931, 9.133], [0.81, 10.486, 6.037], [0.159, 9.424, 13.19], [8.231, 9.89, 6.171], [2.98, 5.302, 14.135], [5.343, 10.014, 12.536], [5.228, 6.292, 11.686], [4.047, 1.706, 14.287], [0.596, 0.721, 8.424], [7.282, 4.946, 16.966], [1.326, 8.424, 13.792], [3.448, 6.298, 5.563], [4.139, 8.991, 5.273], [5.929, 8.887, 11.535], [2.496, 0.59, 11.638], [7.205, 2.551, 10.443], [2.056, 1.378, 8.742], [3.725, 7.852, 13.029], [9.604, 8.234, 9.696], [10.046, 10.101, 14.467], [6.601, 7.08, 9.731], [6.504, 4.732, 15.567], [9.961, 4.796, 10.285], [4.915, 3.864, 10.689], [1.498, 8.148, 5.143], [10.365, 4.466, 8.73], [9.604, 6.016, 15.681], [6.758, 9.815, 5.512], [2.825, 8.132, 7.354], [6.044, 3.304, 9.63], [8.307, 6.558, 8.023], [2.994, 7.885, 5.746], [4.163, 7.96, 9.813], [2.622, 0.595, 10.024], [5.162, 4.736, 12.028], [8.932, 0.849, 6.562], [0.185, 6.125, 10.814], [9.318, 9.075, 5.245], [3.603, 5.219, 6.824], [0.397, 2.699, 6.815], [4.455, 2.186, 7.21], [5.073, 0.924, 6.373], [4.121, 4.551, 13.238], [1.617, 8.023, 11.256], [5.297, 2.321, 8.609], [10.45, 8.149, 7.352], [1.056, 3.74, 7.924], [1.948, 5.942, 13.044], [9.045, 8.014, 8.182], [8.076, 9.159, 7.604], [1.818, 5.193, 24.006], [9.287, 10.031, 17.806], [8.814, 5.193, 24.002], [8.656, 8.036, 18.093], [3.938, 9.017, 18.305], [3.572, 5.227, 19.893], [3.504, 3.804, 18.198], [6.992, -0.36, 19.935], [8.807, 2.383, 24.062], [1.813, -0.058, 24.012], [0.065, 1.234, 23.64], [0.069, -0.019, 22.056], [2.469, 1.857, 17.728], [8.82, 9.072, 22.542], [8.819, -0.056, 24.013], [0.064, 2.707, 22.253], [3.566, 6.482, 23.638], [2.442, 4.053, 15.1], [7.133, 6.322, 17.813], [5.315, 7.632, 24.065], [7.205, 5.33, 19.895], [5.311, -0.058, 23.998], [2.015, 5.11, 17.109], [7.074, -0.025, 22.055], [1.817, 3.82, 22.534], [8.872, 4.783, 16.58], [1.602, 9.197, 20.479], [8.834, 9.356, 20.377], [5.266, 2.584, 18.711], [5.245, 9.411, 20.494], [8.811, 3.818, 22.536], [7.052, 5.229, 22.056], [0.145, 3.62, 19.542], [3.362, -0.47, 19.843], [8.102, 2.759, 14.002], [5.309, 3.822, 22.538], [1.818, 2.385, 24.062], [6.807, 8.797, 18.453], [1.816, 7.635, 24.064], [5.523, 7.62, 16.11], [2.258, 6.612, 20.442], [1.864, 1.339, 15.828], [7.07, 7.953, 22.253], [8.998, 5.665, 14.2], [5.311, 5.19, 24.016], [0.183, 8.163, 18.61], [3.554, -0.027, 22.05], [8.722, 6.701, 19.772], [5.317, 9.064, 22.535], [5.308, 2.383, 24.062], [1.896, 3.82, 20.432], [3.567, 7.949, 22.245], [3.71, 1.45, 19.472], [3.561, 1.233, 23.632], [0.01, -0.238, 19.487], [3.563, 2.697, 22.237], [6.825, 3.937, 18.148], [7.065, 6.482, 23.64], [0.069, 7.953, 22.243], [0.07, 5.23, 22.051], [7.058, 2.703, 22.243], [0.425, 6.949, 20.144], [0.069, 6.486, 23.634], [1.818, 9.071, 22.536], [3.57, 5.226, 22.054], [5.129, 7.527, 18.041], [5.296, 3.857, 20.353], [3.334, 6.39, 15.262], [7.061, 1.236, 23.634], [8.821, 7.632, 24.065], [10.326, 1.692, 19.431], [6.704, 1.344, 19.14], [6.635, 4.241, 12.558], [3.522, 9.483, 15.685], [7.526, 2.084, 12.194], [9.07, 1.215, 12.048], [4.932, 0.607, 15.494], [8.775, 4.034, 20.347], [5.446, 9.57, 14.079], [6.242, 0.86, 12.416], [2.228, 2.073, 12.277], [4.388, 1.632, 17.02], [9.124, 7.453, 16.242], [3.377, 6.288, 18.035], [1.037, 3.3, 17.621], [10.689, 2.112, 12.302], [1.135, 9.07, 16.313], [2.332, 2.286, 14.402], [8.951, 1.183, 15.86], [0.356, 2.491, 13.971], [5.376, 6.351, 19.779], [9.784, 8.459, 12.209], [7.623, 4.447, 14.124], [4.326, 8.15, 14.883]]}, "run_times": ["melt and quench of 2 cells with the learned potential PET-MAD, 64 runs (166 atoms): 2,059 to 6,243 s each on 4 vCPUs (AMD EPYC, Intel Xeon).", "r²SCAN relaxation, 128 runs (166 atoms): 95 to 902 s each on 16 vCPUs (AMD EPYC, Intel Xeon).", "HSE06 single point, 4 runs (166 atoms): 474 to 616 s each on 16 vCPUs (AMD EPYC)."]}